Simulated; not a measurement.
{"property": "hyperfine couplings of a paramagnetic defect, as ESR and ENDOR would see them", "host": "hafnon, HfSiO₄", "formula": "HfSiO4", "defect": "La on a site of Hf next to La on a site of Hf", "symbol": "La_Hf–La_Hf", "charge": -1, "spin_S": "1/2", "method": "Every coupling is calculated by DFT, and not measured, in the plane-wave PAW program VASP 6.6.1 (a patched build), with the tensors as in Szász, Hornos, Marsman and Gali (Phys. Rev. B 88, 075202). Each is under its method's name: the screened hybrid HSE06; DD-PBE0, an unscreened hybrid with a share of 1/ε∞ = 0.269 of exact exchange (with ε∞ from r²SCAN in our DFT code); the meta-GGA r²SCAN; or the GGA PBEsol. With less exact exchange a trapped carrier tends to spread further. The cell has 180 sites, on r²SCAN's lattice from our DFT code, with the Γ point alone, a cutoff of 400 eV and the PAW files Hf_sv, La_GW, O and Si_GW. The starting structure and the spin came from an earlier search over sites, shapes and spins, in r²SCAN and HSE06 in our DFT code. HSE06 relaxed it at that spin, aiming at forces under 0.05 eV/Å. Each method was then made self-consistent at that one structure and spin, from HSE06's orbitals. The contact term includes VASP's perturbative term for the core's polarisation at O, which VASP finds with a GGA's potential in every method. It leaves out the frozen core's polarisation at Hf, La and Si. No quadrupole coupling is given for La and Hf, as the field gradient there depends too much on the PAW file or on spin–orbit coupling. The calculation is scalar-relativistic, with no spin–orbit coupling, and so has no g shift and no orbital term. It has no vibrations either. Nuclear spins, moments and abundances are from EasySpin's table, after Stone (IAEA INDC(NDS)-0658 and 0650).", "lab_check": "For nuclei other than transition-metal guests' own, the method passed its check against 73 measured couplings of 45 centres: HSE06's median error in a coupling's size was 7%, with 65 within 30%. DD-PBE0's was 7%, r²SCAN's 10% and PBEsol's 19%. HSE06's median error in 16 measured quadrupole couplings' sizes was 8%, and 58 of 71 centres had the point group of their source's model. Signs weren't checked, and many of the measured values were read from abstracts or from others' tables. Another 8 measured centres have no finished calculation.", "known_error": "In tests in HSE06 on a few centres, the largest coupling of the atom with the most spin changed by up to 7% in a cell twice as large (5 centres, in SiC, AlN, Si₃N₄ and HfO₂), by up to 3% with a higher cutoff and finer grids (9 centres), and by under 1% when relaxed further (10). In the first two of those tests, weaker couplings changed by up to 11% and 6%. All of those were at the Γ point. For five more centres in smaller cells of InGaZnO₄, In₂O₃ and ZnO, three of them at a mean-value point, the higher cutoff and finer grids changed none by over 4%. In narrower gaps the spin reaches further, and the errors are larger: for Se⁺ in Si, in PBEsol, 512 sites on a mesh changed the nearest Si's coupling by about 20%, and a weaker one by over a factor of two. Each PAW file was tested on a few small radicals or free ions, against all-electron X2C in PySCF in the same functional, with the coupling's operator by our own code. Each isotope below has VASP's error in a for the worst test with s-like spin, and for the worst with pure p or d spin, whose a comes from polarisation alone, where there was such a test. Those errors are percentages of the all-electron HSE06 value, and a positive one lies on the side away from zero. With p or d spin, much of r²SCAN's and PBEsol's difference from HSE06 in a is this error in the core's treatment, so b and the atoms' spins compare the functionals more fairly. The field gradients weren't tested in that way. Quadrupole couplings of B, Zn, Ga, Ge and In may be somewhat off. Searching 61 defects again, with three times the random moves, found a lower state at 7 of their 183 stable charges (4%).", "definitions": "Couplings are for H = S·A·I, with the state's whole spin S, and include the sign of the isotope's magnetic moment. The isotropic part a is the contact term. The axial part b is half of the dipolar principal value of largest size, so an axial tensor has a + 2b along its axis and a − b across it. At g = 2, 28.0 MHz splits a line by 1 mT. Vzz is the electric field gradient's principal value of largest size, and η is |Vxx − Vyy|/|Vzz|. In the methods other than HSE06, b and Vzz are from the principal values whose axes lie nearest to HSE06's. An atom's spin is the net spin, in electrons, of all the space that is nearer to it than to any other atom, so a vacancy's is shared among its neighbours. The parts by angular momentum are those within its PAW sphere, which misses much of a diffuse orbital and can take in some of a neighbour's. Places are in Å from the defect's middle. They and the axes are in the Cartesian frame of the primitive cell below. A small v is a vacancy.", "structure_in_HSE06": {"in_words": "One La lies on an 8-fold site of Hf, with 8 O at 2.27 to 2.50 Å. One La lies on an 8-fold site of Hf, with 8 O at 2.27 to 2.50 Å. Those two atoms are 3.75 Å apart.", "atoms_as_element_x_y_z_spin": ["La 1.71 0.00 -0.76 0.01", "La -1.71 0.00 0.76 0.01", "O 3.95 0.00 -1.12 0.05", "O -3.95 0.00 1.11 0.05", "O -1.61 -2.28 0.38 0.00", "O 1.61 2.28 -0.38 0.00", "O -1.63 2.27 0.38 0.00", "O 1.62 -2.27 -0.38 0.00", "O 0.56 0.01 1.32 0.26", "O -0.56 -0.01 -1.32 0.26", "O -1.65 -1.30 2.84 0.01", "O 1.65 1.30 -2.84 0.01", "O -1.66 1.29 2.84 0.01", "O 1.65 -1.29 -2.84 0.01", "O 3.03 0.00 1.36 0.11", "O -3.03 0.00 -1.36 0.11"]}, "spin_on_all_atoms_by_element": {"HSE06": {"Hf": -0.01, "La": 0.02, "O": 1.01, "Si": -0.02}, "DD-PBE0": {"Hf": -0.01, "La": 0.02, "O": 1.01, "Si": -0.02}, "r²SCAN": {"Hf": -0.01, "La": 0.03, "O": 1.0, "Si": -0.02}, "PBEsol": {"Hf": -0.01, "La": 0.03, "O": 0.98, "Si": -0.01}}, "isotopes": {"¹³⁹La": {"I": "7/2", "γ/2π_MHz/T": 6.061, "Q_barn": 0.2, "natural_abundance_percent": 99.91, "tests_on_radicals": {"with pure d spin": "none", "with s-like spin": {"all_electron_a_in_HSE06_MHz": 2920, "VASP's_error_percent": {"HSE06": -8, "r²SCAN": -11, "PBEsol": -17}}, "VASP's_error_in_b_in_HSE06_percent": -2}}, "¹⁷O": {"I": "5/2", "γ/2π_MHz/T": -5.774, "Q_barn": -0.0256, "natural_abundance_percent": 0.038, "tests_on_radicals": {"with s-like spin": {"all_electron_a_in_HSE06_MHz": -275, "VASP's_error_percent": {"HSE06": 3, "r²SCAN": 15, "PBEsol": 6}}, "with pure p spin": {"all_electron_a_in_HSE06_MHz": -58.8, "VASP's_error_percent": {"HSE06": 5, "r²SCAN": 69, "PBEsol": 19}}, "VASP's_error_in_b_in_HSE06_percent": 2}}, "²⁹Si": {"I": "1/2", "γ/2π_MHz/T": -8.465, "natural_abundance_percent": 4.6832, "tests_on_radicals": {"with s-like spin": {"all_electron_a_in_HSE06_MHz": -416, "VASP's_error_percent": {"HSE06": 1, "r²SCAN": -5, "PBEsol": 2}}, "with pure p spin": {"all_electron_a_in_HSE06_MHz": -145, "VASP's_error_percent": {"HSE06": 3, "r²SCAN": -15, "PBEsol": 8}}, "VASP's_error_in_b_in_HSE06_percent": -1}}, "¹⁷⁷Hf": {"I": "7/2", "γ/2π_MHz/T": 1.728, "Q_barn": 3.37, "natural_abundance_percent": 18.6, "tests_on_radicals": {"with pure d spin": "none", "with s-like spin": {"all_electron_a_in_HSE06_MHz": 511, "VASP's_error_percent": {"HSE06": 10, "r²SCAN": 10, "PBEsol": 12}}, "VASP's_error_in_b_in_HSE06_percent": -7}}}, "about_the_shells": "No symmetry was imposed on the runs. The approximate point group has those of the crystal's operations that keep the nearby atoms within 0.07 Å (0.2 Å in a flexible network, if its bonds match), and the main spins and their couplings within 15%, in HSE06 or on a mesh if one was run. Spins and tensors are averaged over it, since the supercell and its k-point often have less symmetry than the defect. Where they split like nuclei by more than that, the group found is too low. A shell is the nuclei of one element that lie about as far from the defect's middle and whose principal values match within about 5% of the largest, by symmetry or by chance. Its values are their mean, and its place, neighbours and axis are those of one of them. Only the defect's own atoms, those with the most spin and the most strongly coupled are given, and none that lies nearly as close to the defect's image in the next cell. The values are for one frozen structure, whose spin can be gathered on fewer atoms than ESR finds. A real centre that hops or tunnels between like distortions shows their average, and one on another of the host's sites may differ.", "approximate_point_group": "C2h", "shells": [{"nucleus": "¹³⁹La", "count": 2, "role": "the defect's own", "place_Å": "1.71 0.00 -0.76", "from_the_nearest_atom_with_the_most_spin_Å": 2.33, "neighbours": "8 O at 2.27 to 2.50 Å", "spin_on_each_atom": {"HSE06": 0.012, "DD-PBE0": 0.011, "r²SCAN": 0.014, "PBEsol": 0.017}, "spin_in_its_sphere_in_HSE06": {"s": 0.002, "p": 0.021, "d": -0.011}, "isotropic_a_MHz": {"HSE06": -32.6, "DD-PBE0": -31.8, "r²SCAN": 3.01, "PBEsol": -23.1}, "axial_b_MHz": {"HSE06": 55.0, "DD-PBE0": 55.9, "r²SCAN": 49.0, "PBEsol": 46.7}, "principal_values_in_HSE06_MHz": [-90.5, -84.6, 77.4], "axis_of_b_in_HSE06": "0.98 0.00 -0.22"}, {"nucleus": "¹⁷O", "count": 2, "role": "the one with the most spin in HSE06", "place_Å": "0.56 0.01 1.32", "neighbours": "1 Si at 1.61 Å and 2 La at 2.33 to 2.38 Å", "spin_on_each_atom": {"HSE06": 0.263, "DD-PBE0": 0.275, "r²SCAN": 0.21, "PBEsol": 0.185}, "spin_in_its_sphere_in_HSE06": {"s": 0.004, "p": 0.229}, "isotropic_a_MHz": {"HSE06": -20.2, "DD-PBE0": -21.0, "r²SCAN": -25.8, "PBEsol": -9.41}, "core's_part_of_a_in_HSE06_MHz": 36.5, "axial_b_MHz": {"HSE06": -43.0, "DD-PBE0": -45.0, "r²SCAN": -33.9, "PBEsol": -28.7}, "principal_values_in_HSE06_MHz": [-106, 23.3, 22.4], "axis_of_b_in_HSE06": "0.80 0.00 -0.59", "quadrupole_coupling_eQVzz/h_MHz": {"HSE06": -4.41, "DD-PBE0": -4.64, "r²SCAN": -3.12, "PBEsol": -2.65}, "η_in_HSE06": 0.94}, {"nucleus": "¹⁷O", "count": 2, "place_Å": "3.03 0.00 1.36", "from_the_nearest_atom_with_the_most_spin_Å": 2.47, "neighbours": "1 Si at 1.60 Å, 1 Hf at 2.09 Å and 1 La at 2.50 Å", "spin_on_each_atom": {"HSE06": 0.111, "DD-PBE0": 0.109, "r²SCAN": 0.106, "PBEsol": 0.1}, "spin_in_its_sphere_in_HSE06": {"s": 0.002, "p": 0.1}, "isotropic_a_MHz": {"HSE06": -8.83, "DD-PBE0": -9.02, "r²SCAN": -12.2, "PBEsol": -3.82}, "core's_part_of_a_in_HSE06_MHz": 16.3, "axial_b_MHz": {"HSE06": -19.2, "DD-PBE0": -19.1, "r²SCAN": -17.8, "PBEsol": -16.1}, "principal_values_in_HSE06_MHz": [-47.3, 10.7, 10.1], "axis_of_b_in_HSE06": "0.81 0.00 0.59", "quadrupole_coupling_eQVzz/h_MHz": {"HSE06": 3.1, "DD-PBE0": 3.09, "r²SCAN": 2.73, "PBEsol": 2.66}, "η_in_HSE06": 0.99}, {"nucleus": "¹⁷O", "count": 2, "place_Å": "3.95 0.00 -1.12", "from_the_nearest_atom_with_the_most_spin_Å": 4.18, "neighbours": "1 Si at 1.61 Å, 1 Hf at 2.16 Å and 1 La at 2.27 Å", "spin_on_each_atom": {"HSE06": 0.048, "DD-PBE0": 0.046, "r²SCAN": 0.059, "PBEsol": 0.059}, "spin_in_its_sphere_in_HSE06": {"s": 0.001, "p": 0.044}, "isotropic_a_MHz": {"HSE06": -7.78, "DD-PBE0": -7.83, "r²SCAN": -10.2, "PBEsol": -5.56}, "core's_part_of_a_in_HSE06_MHz": 7.2, "axial_b_MHz": {"HSE06": -8.51, "DD-PBE0": -8.07, "r²SCAN": -9.99, "PBEsol": -9.55}, "principal_values_in_HSE06_MHz": [-24.8, 0.74, 0.72], "axis_of_b_in_HSE06": "0.93 0.00 0.37", "quadrupole_coupling_eQVzz/h_MHz": {"HSE06": -2.56, "DD-PBE0": -2.59, "r²SCAN": -2.38, "PBEsol": -2.32}, "η_in_HSE06": 0.93}, {"nucleus": "²⁹Si", "count": 2, "place_Å": "1.77 0.01 2.36", "from_the_nearest_atom_with_the_most_spin_Å": 1.61, "neighbours": "4 O at 1.60 to 1.61 Å", "spin_on_each_atom": {"HSE06": -0.009, "DD-PBE0": -0.009, "r²SCAN": -0.007, "PBEsol": -0.004}, "spin_in_its_sphere_in_HSE06": {"s": -0.002, "p": -0.005, "d": -0.002}, "isotropic_a_MHz": {"HSE06": 14.9, "DD-PBE0": 15.4, "r²SCAN": 12.9, "PBEsol": 10.0}, "axial_b_MHz": {"HSE06": -0.45, "DD-PBE0": -0.47, "r²SCAN": -0.32, "PBEsol": -0.36}, "principal_values_in_HSE06_MHz": [15.5, 15.1, 14.0], "axis_of_b_in_HSE06": "0.85 0.00 0.52"}, {"nucleus": "¹⁷O", "count": 2, "place_Å": "6.30 -0.01 -1.20", "from_the_nearest_atom_with_the_most_spin_Å": 6.27, "neighbours": "1 Si at 1.62 Å and 2 Hf at 2.06 to 2.33 Å", "spin_on_each_atom": {"HSE06": 0.019, "DD-PBE0": 0.017, "r²SCAN": 0.027, "PBEsol": 0.029}, "spin_in_its_sphere_in_HSE06": {"p": 0.017}, "isotropic_a_MHz": {"HSE06": -2.81, "DD-PBE0": -2.7, "r²SCAN": -4.46, "PBEsol": -2.6}, "core's_part_of_a_in_HSE06_MHz": 2.79, "axial_b_MHz": {"HSE06": -3.33, "DD-PBE0": -3.0, "r²SCAN": -4.58, "PBEsol": -4.61}, "principal_values_in_HSE06_MHz": [-9.47, 0.57, 0.48], "axis_of_b_in_HSE06": "0.84 0.00 -0.54", "quadrupole_coupling_eQVzz/h_MHz": {"HSE06": -2.8, "DD-PBE0": -2.83, "r²SCAN": -2.56, "PBEsol": -2.46}, "η_in_HSE06": 0.8}, {"nucleus": "¹⁷O", "count": 4, "place_Å": "-1.66 1.29 2.84", "from_the_nearest_atom_with_the_most_spin_Å": 2.98, "neighbours": "1 Si at 1.62 Å, 1 Hf at 2.11 Å and 1 La at 2.45 Å", "spin_on_each_atom": {"HSE06": 0.01, "DD-PBE0": 0.009, "r²SCAN": 0.011, "PBEsol": 0.012}, "spin_in_its_sphere_in_HSE06": {"p": 0.009}, "isotropic_a_MHz": {"HSE06": -0.89, "DD-PBE0": -0.93, "r²SCAN": -1.31, "PBEsol": -0.48}, "core's_part_of_a_in_HSE06_MHz": 1.51, "axial_b_MHz": {"HSE06": -1.99, "DD-PBE0": -2.0, "r²SCAN": -2.12, "PBEsol": -2.05}, "principal_values_in_HSE06_MHz": [-4.88, 1.11, 1.09], "axis_of_b_in_HSE06": "0.73 -0.33 -0.60", "quadrupole_coupling_eQVzz/h_MHz": {"HSE06": -3.79, "DD-PBE0": -3.79, "r²SCAN": -3.61, "PBEsol": -3.47}, "η_in_HSE06": 0.05}, {"nucleus": "¹⁷⁷Hf", "count": 2, "place_Å": "5.03 -0.01 0.76", "from_the_nearest_atom_with_the_most_spin_Å": 4.51, "neighbours": "8 O at 2.07 to 2.33 Å", "spin_on_each_atom": {"HSE06": -0.004, "DD-PBE0": -0.004, "r²SCAN": -0.003, "PBEsol": -0.002}, "spin_in_its_sphere_in_HSE06": {"p": 0.001, "d": -0.005}, "isotropic_a_MHz": {"HSE06": -0.94, "DD-PBE0": -0.45, "r²SCAN": -1.02, "PBEsol": -0.72}, "axial_b_MHz": {"HSE06": 1.64, "DD-PBE0": 1.57, "r²SCAN": 1.69, "PBEsol": 1.76}, "principal_values_in_HSE06_MHz": [-2.93, 2.33, -2.22], "axis_of_b_in_HSE06": "1.00 0.00 0.10"}], "agreement_between_methods": {"about": "Each is against HSE06. The overlap is 1 − Σ|s − s′|/Σ(|s| + |s′|) over all atoms, and is 1 where their spins are the same. The counts and the mean are over the shells above that have a principal value of 5 MHz or more in HSE06, and the mean is of the changes' sizes, in the principal value whose axis lies nearest to that of HSE06's largest. DD-PBE0 has nearly HSE06's share of exact exchange in this host, so their agreement is little test.", "DD-PBE0": {"overlap_of_the_atoms'_spins": 0.98, "shells_with_the_same_sign_of_a": "6 of 6", "same_strongest_shell": true, "mean_change_in_the_largest_principal_value_percent": 3}, "r²SCAN": {"overlap_of_the_atoms'_spins": 0.89, "shells_with_the_same_sign_of_a": "5 of 6", "same_strongest_shell": false, "mean_change_in_the_largest_principal_value_percent": 23}, "PBEsol": {"overlap_of_the_atoms'_spins": 0.83, "shells_with_the_same_sign_of_a": "6 of 6", "same_strongest_shell": false, "mean_change_in_the_largest_principal_value_percent": 24}}, "host_crystal": {"space_group": "I4_1/amd", "primitive_cell_Å": ["3.2906 3.2906 2.9854", "-3.2906 -3.2906 2.9854", "3.2906 -3.2906 -2.9854"], "supercell_matrix": [[3, 1, 1], [-1, 0, 2], [-2, -3, -2]], "nearest_image_Å": 13.7}, "run_times": ["a rough start in PBEsol or PBEsol+U, an HSE06 relaxation, and the couplings in HSE06 and then in the three other methods, in VASP (180 atoms): 25,516 s on 16 vCPUs (AMD EPYC)."]}